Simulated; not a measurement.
{"formula": "CmSb5O12", "space_group": "R-3m", "property": "Mössbauer parameters", "of": {"nucleus": "121Sb"}, "method": {"name": "r²SCAN", "program": "dft", "known_error": "In our tests its isomer shifts missed 16 measured ones by 0.5 mm/s on average, and its quadrupole couplings missed 83 measured ones of various elements, three of them Sb's, by 10% in the median."}, "notes": ["The parameters are for atoms at rest. Velocities are for the γ ray of 37.13 keV. The coupling is eQVzz, for the ground level's tabulated quadrupole moment Q of −543 mb (Stone, IAEA, INDC(NDS)-0833, 2021). A site's number counts its element's sites in the structure's order.", "The hyperfine field rests on the calculated magnetic order, leaves out its orbital and dipolar parts, and isn't given as a value. At Sb in Pd₂MnSb it was 15% too large (Phys. Rev. C 13, OSTI 7362589).", "The isomer shift is against InSb, from the density at the nucleus by a straight line that is fitted to the measured shifts of 16 sites. In our tests that line put InSb itself at +0.47 mm/s, and not at zero. How well it ranks similar crystals hasn't been tested.", "Spin–orbit coupling is left out, which can move the gradients at and beside Cm and Sb. In our tests it moved some heavy elements' by next to nothing, and Bi's in Bi₂Se₃ by over half.", "The gradients are those of the magnetic state, whose order, uneven filling of the orbitals or slight distortion can give a site a gradient or an asymmetry that the structure's symmetry forbids.", "The remaining notes are on the crystal's structure and ground state.", "Nearly all the compounds of Cm from which the hull is built are copies of like elements' compounds, so a missing competing phase is likelier than usual.", "The gap in r²SCAN is typically 20 to 30% too narrow, by our tests.", "With spin–orbit coupling a gap in r²SCAN is usually too narrow, so it needn't be nearer the real one than the gap without.", "r²SCAN can choose the wrong magnetic order, or give one to a crystal that really has none."], "caution": "The crystal's structure or ground state is in some doubt; see the notes after the results.", "structure": {"cell": {"a": 7.291, "c": 16.285}, "sites": [["Cm", "3a", 0, 0, 0], ["Sb", "6c", 0, 0, 0.3505], ["Sb", "9d", 0.5, 0, 0.5], ["O", "18h", 0.1244, 0.8756, 0.1325], ["O", "18h", 0.1321, 0.8679, 0.715]], "relaxed_in": "r²SCAN", "starting_structure": "a guess, made by putting other elements into another crystal's structure, with its cell estimated from like compounds, by learned potentials and a fit to DFT's volumes"}, "values": {"sites": {"Sb1": {"isomer_shift_mm_per_s": -4.07, "quadrupole_coupling_mm_per_s": 16.87, "Vzz_1e21_V_per_m2": -38.5, "asymmetry": 0, "Vzz_axis": "along c", "contact_hyperfine_field_T": null}, "Sb2": {"isomer_shift_mm_per_s": 8.39, "quadrupole_coupling_mm_per_s": 1.76, "Vzz_1e21_V_per_m2": -4.01, "asymmetry": 0.42, "Vzz_axis": "at 44° to its shortest bond (to O)", "contact_hyperfine_field_T": null}}, "mean_isomer_shift_mm_per_s": 3.4}, "ground_state": {"method": "r²SCAN", "program": "dft", "energy_above_hull_meV_per_atom": 5, "magnetic_order": "ferromagnetic", "kind_of_order_is_decided_in_this_method": false}, "notes_on_the_results": {"notes": ["At Sb1 the calculation gives a contact hyperfine field of −0.1 T, counted as positive along the crystal's net spin moment.", "At Sb2 the calculation gives a contact hyperfine field of +1.5 T, counted as positive along the crystal's net spin moment.", "By Löwdin's projections, Sb1's valence shell holds 1.70 s and 1.80 p electrons, of which the p orbital along the axis of Vzz holds 0.84 electrons, and the two across it 0.48 each on average; Sb2's valence shell holds 0.97 s and 1.77 p electrons, of which the p orbital along the axis of Vzz holds 0.60 electrons, and the two across it 0.59 each on average. These counts move charge from anions to cations, so they compare only between sites with like neighbours, and to about 0.03 electron. In our tests such counts followed large changes of a gradient, but not always those of about 10%. In a few test crystals an s electron was worth about −19 mm/s of shift, and a p electron +1.", "The remaining notes are on the crystal's structure and ground state.", "The magnetic order is undecided, since the lowest states are too close to rank with confidence."]}, "run_times": {"this_property": ["r²SCAN single point with electric field gradients (18 atoms, 6×6×6 k-mesh, spin-polarised): 25 s on 16 vCPUs (Intel Xeon).", "r²SCAN single point (18 atoms, 6×6×6 k-mesh, spin-polarised): 40 s on 16 vCPUs (Intel Xeon).", "Together these used 17 vCPU-minutes."]}}